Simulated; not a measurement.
{"formula": "Y5Ag4Ga", "space_group": "P4/mmm", "property": "optical response and colour of a metal", "method": {"name": "r²SCAN", "program": "dft", "known_error": "In our tests on 21 metals, its reflectance near 633 nm missed the measured one by 4 percentage points in the median, but by 19 to 28 in copper, TiN and AuAl₂, and in an earlier test by 38 in VN."}, "notes": ["The spectrum is that of independent particles, without local fields or spin–orbit coupling. The free electrons' damping isn't calculated, but taken as 0.1 eV. The transitions between bands are smeared by 0.1 eV, and their lifetimes, which would smooth peaks and dips, are left out.", "A reflectance is a flat surface's at normal incidence, and the colour is that of its mirror reflection in daylight. They and ε are means over polarisations. The film is free-standing and has that mean ε, and the sunlight is AM1.5G. The sphere is far smaller than the wavelength, and a value for a range is a mean over photon energy. The dip is the lowest clear local minimum from 390 to 750 nm, and its place is only rough.", "r²SCAN puts the filled d bands of Ag too high, so any transitions from them begin too low, in a true metal by some tenths of an eV.", "The lowest plasmon is taken as the first energy at which ε₁ rises through zero with an ε₂ under 2, or under 5 if that zero is sharp. The strongest peak of energy loss can lie far higher. Over 8 eV ε₁ often grazes zero, so the plasmon can be many eV wide, and another zero could have counted. Its energy hasn't been tested against measurement."], "structure": {"cell": {"a": 3.606, "c": 18.148}, "sites": [["Y", "1a", 0, 0, 0], ["Y", "2g", 0, 0, 0.2013], ["Y", "2g", 0, 0, 0.4029], ["Ag", "2h", 0.5, 0.5, 0.0996], ["Ag", "2h", 0.5, 0.5, 0.3022], ["Ga", "1d", 0.5, 0.5, 0.5]], "relaxed_in": "r²SCAN", "starting_structure": "a calculated one from the Alexandria database"}, "values": {"unscreened_plasma_energy_of_free_electrons_eV": 3.85, "least_unscreened_plasma_energy_over_polarisations_eV": 3.03, "polarisation_of_plasmon_and_onset": "across c", "lowest_plasmon_eV": 11.54, "interband_onset_eV": null, "reflectance_percent": {"450 nm": 39, "550 nm": 48, "633 nm": 52, "650 nm": 53}, "permittivity_at_633_nm": {"ε1": -3.4, "ε2": 12}, "dip_in_reflectance": {"wavelength_nm": 390, "reflectance_percent": 35}, "interband_ε2": {"0.5 eV": 84, "0.75 eV": 53, "1 eV": 23, "1.25 eV": 18, "1.5 eV": 15, "2 eV": 11, "3 eV": 7.7, "5 eV": 4.9}, "plasmonic_quality_−ε1/ε2_at_633_nm": 0.3, "colour_CIELAB": {"L*": 75, "a*": 1, "b*": 10, "C*": 10}, "sunlight_absorbed_by_an_opaque_piece_percent": 42, "daylight_through_a_10_nm_film_percent": 40, "width_of_hyperbolic_range_eV": 0.0, "absorption_of_a_small_sphere_in_water_um2_per_um3": {"400 to 700 nm": 26, "700 to 1350 nm": 7.6}, "mean_interband_ε2_from_800_to_2500_nm": 34}, "ground_state": {"method": "r²SCAN", "program": "dft", "energy_above_hull_meV_per_atom": 17, "magnetic_order": "none"}, "notes_on_the_results": {"notes": ["The free electrons' plasma energy is 3.85 eV (4.2 across c and 3.0 along c). The plasmon is given for light polarised across c, where the crystal conducts best. That polarisation's ε₁ first rises through zero at 2.87 eV, but with an ε₂ of 7.2 that is too damped to count as a plasmon. The lowest zero that is sharp, or has little loss, is the plasmon at 11.54 eV.", "Up to 8 eV, the mean ε₂ of the transitions between bands has a local peak of 6.7 at 5.9 eV. For light polarised across c, the ε₂ of the transitions between bands is already over 1 at 0.3 eV, the lowest energy that is looked at, so no onset is given. A clear window, in which it stays under 1 just above the plasmon, is looked for only where the plasmon lies under 5 eV.", "At 633 nm, depending on the polarisation, it reflects 54% across c and 49% along c, a contrast of 5 points.", "Between 0.5 and 5 eV, a small sphere of it in water absorbs with its most prominent peak at 4.84 eV, where its cross-section for each volume is 78 μm² per μm³ and ε is −0.65 + 4.9i for the polarisation that absorbs most. The sphere's plasmon needs ε₁ near −3.5 and a small ε₂.", "From 3.42 eV to 3.85 eV, ε₁ is negative for one polarisation and positive for another, and that is the widest of several such stretches. But to count as hyperbolic it has to be larger in size than ε₂ in both, and no such range is 0.05 eV wide. Within that stretch it comes nearest at 3.50 eV, where ε is 0.48 + 8.8i across c and −0.49 + 9.1i along c."]}, "run_times": {"this_property": ["r²SCAN single point with independent-particle optics (10 atoms, 288 k-points, 167 bands, k·p interpolation between the k-points): 1.7 min on 4 vCPUs (AMD EPYC)."]}}